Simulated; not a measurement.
{"molecule": "FeCl(CO)4", "what": "How tetracarbonylchloroiron ionises, takes up an electron and breaks into ions, in the gas", "formula": "C4ClFeO4", "ligands": {"CO": "carbonyl"}, "about": "Each species is calculated as one molecule in vacuum, in its lowest form found. Molecules are chosen to fill series, and some have never been made.", "series": ["The ions of MCl(CO)4, in the gas", "The ions of Fe(CO)4X, in the gas", "The ions of FeClₙ(CO)4, in the gas", "The ions of FeCl(CO)ₙ, in the gas", "Ions by the loss of Cl from MCl(CO)4, in the gas", "Ions by the loss of X from Fe(CO)4X, in the gas", "Ions by the loss of Cl from FeCl(CO)ₙ, in the gas", "Ions by the loss of CO from MCl(CO)4, in the gas", "Ions by the loss of CO from Fe(CO)4X, in the gas", "Ions by the loss of CO from FeClₙ(CO)4, in the gas", "Ions by the loss of CO from FeCl(CO)ₙ, in the gas"], "method": {"program": "PySCF 2.15.1, with density fitting. Our own code converges most of its orbitals, by direct minimisation, moves the atoms, and does some of its sums in a faster order.", "structures": "Relaxed in ωB97X-D3(BJ) and def2-TZVP (def2-SVP on C and H past 12 atoms), with core potentials beyond Kr, and with diffuse s and p functions for an anion. Differences of its forces gave the harmonic vibrations. Hirshfeld's charges and spins rest on spherical, spin-restricted Hartree–Fock atoms in their ground configurations, with fractional fillings.", "search": "A neutral's shapes, conformers and spins were searched with the learned potential OrbMol-v2, and then with DFT. Each ion was relaxed in its likely spins, first in def2-SVP, from the neutral's structure, from forms that the potential proposed and, with up to 8 atoms, from stretched and bent ones. It's the lowest form that any start reached, even if its bonds changed. Other isomers weren't searched for, and may lie lower.", "energies": "Differences of single points on those structures, with all electrons and scalar relativity (X2C), in x2c-TZVPPall with diffuse s, p and d functions (on H, x2c-TZVPall with a diffuse s). Each electronic state is the lowest found in ωB97X-D3(BJ), and the other methods start from it. Open shells are unrestricted, and so is a singlet where that was found to lower it. The main method is ωB97M-V, whose VV10 term is added after convergence, and B2GP-PLYP is a double hybrid. Each species has the spin that is lowest in ωB97M-V, unless all three other functionals put another lower. PBE0, and r²SCAN more so, tend to spread a hole or an extra electron too widely, which makes such ions too stable. An anion counts only if it holds its electron, in ωB97M-V and at its own structure, since the energy of one that doesn't depends on the basis.", "shared_terms": "Every method's value includes the same spin–orbit shift, from two-component X2C with Boettger's screening, in a split-valence basis, with 30% exact and 70% non-collinear Slater exchange, whose spin part is scaled where a transition metal's spin would otherwise change. In tests that scaling itself lowered a state by up to 0.14 eV (2% of an ionisation energy), and which states had it isn't recorded. The shift can also miss much of a degenerate level's lowering, which matters most in small radicals of heavy metals. Adiabatic values and thresholds are for 0 K, with the same unscaled zero-point energies. Vertical ones have none. An affinity is positive where the anion lies below the neutral.", "neutrals_whose_search_was_refined_in_PBE0-D3(BJ)_in_dft": ["Fe(CO)4", "CO"]}, "checks_against_measurements": ["On 24 measured vertical ionisation energies of transition metals' compounds (d⁰ and d¹⁰ halides and oxides, metallocenes and two carbonyls), ωB97M-V is off by a mean of 0.22 eV (2.3%), which passes the limit of 5% that was set beforehand, as do its trends. It had no case like this one, so this counts as unchecked.", "On 23 measured adiabatic ionisation energies of transition metals' compounds (small oxides, carbonyls, Cp compounds and three monofluorides), ωB97M-V is off by a mean of 0.22 eV (2.9%), which passes the limit of 5% that was set beforehand, as do its trends. It had no case like this one, so this counts as unchecked.", "On 36 measured adiabatic electron affinities of transition metals' compounds (mostly oxides and carbonyls, with only two halides), ωB97M-V is off by a mean of 0.20 eV (9.8%), which passes the limit of 12% that was set beforehand, as do its trends. It had no case like this one, so this counts as unchecked.", "On 14 measured vertical detachment energies (two thirds of them of metal halides' closed-shell anions), ωB97M-V is off by a mean of 0.13 eV (2.7%), but that is too few to judge. It gave no value for 1 more. Its mean signed error is -2.0%, and its largest is 0.22 eV. Its differences between related molecules are 17% off, and 5 of the 5 that are clearly not zero have the right sign. The other methods' mean errors are PBE0-D3(BJ) 11.1% on 14, r²SCAN-D4 15.0% on 14, B2GP-PLYP-D3(BJ) 5.4% on 14, CCSD(T) 1.2% on 14.", "On 16 measured thresholds of dissociative ionisation (of halomethanes, three hydrides and three carbonyls), ωB97M-V is off by a mean of 0.25 eV (2.1%), which passes the limit of 3% that was set beforehand, as do its trends. It had no case like this one, so this counts as unchecked.", "Vertical affinities and the other thresholds have no check of their own."], "check_of_the_search": "120 of these molecules, of up to 25 atoms, were drawn at random and calculated again from other starts, with twice the search. Of 63 main-group ones, 59 kept their ionisation energies and adiabatic affinity within 0.05 eV (about 0.5% of an ionisation energy), and in 1 a value changed by over 0.2 eV or only one search found the ion. Of 57 with a transition metal, 54 kept their ionisation energies and adiabatic affinity within 0.05 eV (about 0.5% of an ionisation energy), and in none a value changed by over 0.2 eV or only one search found the ion.", "check_in_a_second_code": "Psi4 1.11 repeated ωB97M-V's single points for 56 small molecules drawn at random, from its own first guess and with no search for the electronic state. Of 99 adiabatic ionisation energies and affinities, 88 agree within 0.02 eV (about 0.2% of an ionisation energy, or 1% of an affinity), and 9 differ by over 0.1 eV. In 8 of those Psi4's total energies are the higher, as they would be if it stopped in a higher state. The median difference is 0.3 meV. ", "doubts": ["Some of these results are doubtful; see the notes after them."], "ionisation": {"vertical_ionisation_energy": {"eV": {"ωB97M-V": 8.19, "PBE0-D3(BJ)": 8.44, "r²SCAN-D4": 8.49, "B2GP-PLYP-D3(BJ)": 9.08}, "agreement": "They agree on its sign, and span 0.89 eV (11% of ωB97M-V's).", "of_which_eV": {"spin–orbit": 0.0}}, "adiabatic_ionisation_energy": {"eV": {"ωB97M-V": 7.92, "PBE0-D3(BJ)": 8.24, "r²SCAN-D4": 8.4, "B2GP-PLYP-D3(BJ)": 8.94}, "agreement": "They agree on its sign, and span 1.02 eV (13% of ωB97M-V's).", "of_which_eV": {"zero-point": 0.03, "spin–orbit": 0.0}}, "the_ion's_relaxation_from_the_neutral's_structure_in_ωB97M-V_eV": -0.29, "the_orbital_that_is_emptied_in_ωB97M-V": {"percent_on": {"Fe 3d": 65, "Cl 3p": 9, "C 2p": 9, "C 2s": 8, "O 2p": 4}, "rms_radius_Å": 1.4, "without_that_electron_it_is_a": "singlet"}}, "attachment": {"vertical_electron_affinity": {"eV": {"ωB97M-V": 1.55, "PBE0-D3(BJ)": 1.69, "r²SCAN-D4": 1.98, "B2GP-PLYP-D3(BJ)": 2.9}, "agreement": "They agree on its sign, and span 1.35 eV (87% of ωB97M-V's).", "of_which_eV": {"spin–orbit": 0.0}}, "adiabatic_electron_affinity": {"eV": {"ωB97M-V": 2.27, "PBE0-D3(BJ)": 2.48, "r²SCAN-D4": 2.85, "B2GP-PLYP-D3(BJ)": 3.83}, "agreement": "They agree on its sign, and span 1.56 eV (69% of ωB97M-V's).", "of_which_eV": {"zero-point": -0.01, "spin–orbit": 0.0}}, "anion's_vertical_detachment_energy": {"eV": {"ωB97M-V": 3.25, "PBE0-D3(BJ)": 3.36, "r²SCAN-D4": 3.54, "B2GP-PLYP-D3(BJ)": 4.55}, "agreement": "They agree on its sign, and span 1.30 eV (40% of ωB97M-V's).", "of_which_eV": {"spin–orbit": 0.0}}, "the_ion's_relaxation_from_the_neutral's_structure_in_ωB97M-V_eV": -0.73, "the_extra_electron's_orbital_in_the_relaxed_anion_in_ωB97M-V": {"percent_on": {"Fe 3d": 59, "C 2p": 18, "O 2p": 12, "C 2s": 4}, "rms_radius_Å": 1.6, "without_that_electron_it_is_a": "doublet"}}, "breaking": {"a_threshold_is": "The least energy that an electron has to bring, for two parts at rest in their lowest forms. An ion can appear later than that, since no barrier or rate of breaking is calculated, and attachment happens only at the molecule's resonances, which aren't calculated either. A negative threshold means that the step gives out energy. To break a bond into neutrals or an ion pair, an electron usually has to excite the molecule first, which can take several eV more than the energy given. Only the breaks that are listed were calculated, and another, such as one within a ligand or the loss of H2 or HX, may need less.", "breaks": [{"parts": [{"species": "Fe(CO)4", "name": "tetracarbonyliron", "spins": {"Fe(CO)4": "triplet", "Fe(CO)4⁺": "doublet", "Fe(CO)4⁻": "doublet"}, "in_ωB97M-V_eV": {"adiabatic ionisation energy": 6.96, "adiabatic electron affinity": 1.92}}, {"species": "Cl", "name": "chlorine atom", "spins": {"Cl": "doublet", "Cl⁺": "triplet", "Cl⁻": "singlet"}, "in_ωB97M-V_eV": {"adiabatic ionisation energy": 12.99, "adiabatic electron affinity": 3.59}}], "thresholds": [{"bond dissociation energy at 0 K": "FeCl(CO)4 → Fe(CO)4 + Cl", "eV": {"ωB97M-V": 3.24, "PBE0-D3(BJ)": 3.07, "r²SCAN-D4": 3.07, "B2GP-PLYP-D3(BJ)": 3.14}, "agreement": "They agree on its sign, and span 0.17 eV (5% of ωB97M-V's).", "of_which_eV": {"zero-point": -0.07, "spin–orbit": -0.04}}, {"dissociative ionisation": "e⁻ + FeCl(CO)4 → Fe(CO)4⁺ + Cl + 2 e⁻", "eV": {"ωB97M-V": 10.2, "PBE0-D3(BJ)": 10.36, "r²SCAN-D4": 10.81, "B2GP-PLYP-D3(BJ)": 10.7}, "agreement": "They agree on its sign, and span 0.61 eV (6% of ωB97M-V's).", "of_which_eV": {"zero-point": -0.04, "spin–orbit": -0.04}, "dissociation_energy_of_FeCl(CO)4⁺_into_these_in_ωB97M-V_eV": 2.28}, {"dissociative ionisation": "e⁻ + FeCl(CO)4 → Fe(CO)4 + Cl⁺ + 2 e⁻", "eV": {"ωB97M-V": 16.23, "PBE0-D3(BJ)": 16.04, "r²SCAN-D4": 16.1, "B2GP-PLYP-D3(BJ)": 16.03}, "agreement": "They agree on its sign, and span 0.20 eV (1% of ωB97M-V's).", "of_which_eV": {"zero-point": -0.07, "spin–orbit": -0.01}, "dissociation_energy_of_FeCl(CO)4⁺_into_these_in_ωB97M-V_eV": 8.31}, {"dissociative attachment": "e⁻ + FeCl(CO)4 → Fe(CO)4⁻ + Cl", "eV": {"ωB97M-V": 1.32, "PBE0-D3(BJ)": 0.89, "r²SCAN-D4": 0.49, "B2GP-PLYP-D3(BJ)": 1.07}, "agreement": "They agree on its sign, and span 0.83 eV (63% of ωB97M-V's).", "of_which_eV": {"zero-point": -0.06, "spin–orbit": -0.04}, "dissociation_energy_of_FeCl(CO)4⁻_into_these_in_ωB97M-V_eV": 3.59}, {"dissociative attachment": "e⁻ + FeCl(CO)4 → Fe(CO)4 + Cl⁻", "eV": {"ωB97M-V": -0.35, "PBE0-D3(BJ)": -0.45, "r²SCAN-D4": -0.5, "B2GP-PLYP-D3(BJ)": -0.36}, "agreement": "They agree on its sign, and span 0.15 eV (43% of ωB97M-V's).", "of_which_eV": {"zero-point": -0.07, "spin–orbit": 0.0}, "dissociation_energy_of_FeCl(CO)4⁻_into_these_in_ωB97M-V_eV": 1.93}, {"ion pair": "e⁻ + FeCl(CO)4 → Fe(CO)4⁺ + Cl⁻ + e⁻", "eV": {"ωB97M-V": 6.61, "PBE0-D3(BJ)": 6.84, "r²SCAN-D4": 7.24, "B2GP-PLYP-D3(BJ)": 7.19}, "agreement": "They agree on its sign, and span 0.63 eV (10% of ωB97M-V's).", "of_which_eV": {"zero-point": -0.04, "spin–orbit": 0.0}}]}, {"parts": [{"species": "FeCl(CO)3", "name": "tricarbonylchloroiron", "spins": {"FeCl(CO)3": "doublet", "FeCl(CO)3⁺": "quintet", "FeCl(CO)3⁻": "triplet"}, "in_ωB97M-V_eV": {"adiabatic ionisation energy": 7.4, "adiabatic electron affinity": 2.5}}, {"species": "CO", "name": "carbon monoxide", "spins": {"CO": "singlet", "CO⁺": "doublet"}, "in_ωB97M-V_eV": {"adiabatic ionisation energy": 14.21}, "notes": ["No form of CO⁻ was found that holds its electron and lies less than 1 eV above CO, in ωB97X-D3(BJ) and without zero-point energy."]}], "thresholds": [{"bond dissociation energy at 0 K": "FeCl(CO)4 → FeCl(CO)3 + CO", "eV": {"ωB97M-V": 0.86, "PBE0-D3(BJ)": 1.04, "r²SCAN-D4": 1.29, "B2GP-PLYP-D3(BJ)": 1.25}, "agreement": "They agree on its sign, and span 0.43 eV (50% of ωB97M-V's).", "of_which_eV": {"zero-point": -0.09, "spin–orbit": 0.0}}, {"dissociative ionisation": "e⁻ + FeCl(CO)4 → FeCl(CO)3⁺ + CO + 2 e⁻", "eV": {"ωB97M-V": 8.26, "PBE0-D3(BJ)": 8.78, "r²SCAN-D4": 9.83, "B2GP-PLYP-D3(BJ)": 9.54}, "agreement": "They agree on its sign, and span 1.57 eV (19% of ωB97M-V's).", "of_which_eV": {"zero-point": -0.18, "spin–orbit": 0.0}, "dissociation_energy_of_FeCl(CO)4⁺_into_these_in_ωB97M-V_eV": 0.34}, {"dissociative ionisation": "e⁻ + FeCl(CO)4 → FeCl(CO)3 + CO⁺ + 2 e⁻", "eV": {"ωB97M-V": 15.07, "PBE0-D3(BJ)": 15.02, "r²SCAN-D4": 15.13, "B2GP-PLYP-D3(BJ)": 15.28}, "agreement": "They agree on its sign, and span 0.26 eV (2% of ωB97M-V's).", "of_which_eV": {"zero-point": -0.08, "spin–orbit": 0.0}, "dissociation_energy_of_FeCl(CO)4⁺_into_these_in_ωB97M-V_eV": 7.15}, {"dissociative attachment": "e⁻ + FeCl(CO)4 → FeCl(CO)3⁻ + CO", "eV": {"ωB97M-V": -1.64, "PBE0-D3(BJ)": -1.7, "r²SCAN-D4": -1.72, "B2GP-PLYP-D3(BJ)": -0.73}, "agreement": "They agree on its sign, and span 0.99 eV (60% of ωB97M-V's).", "of_which_eV": {"zero-point": -0.14, "spin–orbit": 0.0}, "dissociation_energy_of_FeCl(CO)4⁻_into_these_in_ωB97M-V_eV": 0.63}, {"ion pair": "e⁻ + FeCl(CO)4 → FeCl(CO)3⁻ + CO⁺ + e⁻", "eV": {"ωB97M-V": 12.57, "PBE0-D3(BJ)": 12.27, "r²SCAN-D4": 12.11, "B2GP-PLYP-D3(BJ)": 13.3}, "agreement": "They agree on its sign, and span 1.19 eV (9% of ωB97M-V's).", "of_which_eV": {"zero-point": -0.13, "spin–orbit": 0.0}}]}], "notes": ["In ωB97M-V the lowest dissociative ionisation here is e⁻ + FeCl(CO)4 → FeCl(CO)3⁺ + CO + 2 e⁻, at 8.26 eV. It's the lowest in the other methods too.", "In ωB97M-V the lowest dissociative attachment here is e⁻ + FeCl(CO)4 → FeCl(CO)3⁻ + CO, at -1.64 eV. It's the lowest in the other methods too."]}, "structures": [{"species": "FeCl(CO)4", "spin": "doublet", "⟨S²⟩_in_ωB97M-V": 0.76, "spins_relaxed": ["doublet", "quartet"], "starts_relaxed": {"by the learned potential": 21, "by DFT": 3}, "in_ωB97X-D3(BJ)": {"parts": [{"part": "Fe", "count": 1, "Hirshfeld_charge_e": 0.01, "Hirshfeld_spin": 0.9}, {"part": "Cl", "count": 1, "distances_Å": {"Fe–Cl": 2.244}, "Hirshfeld_charge_e": -0.26, "Hirshfeld_spin": 0.06}, {"part": "CO", "count": 2, "distances_Å": {"Fe–C": 1.859}, "Hirshfeld_charge_e": 0.09, "Hirshfeld_spin": 0.01}, {"part": "CO", "count": 1, "distances_Å": {"Fe–C": 1.889}, "Hirshfeld_charge_e": 0.06, "Hirshfeld_spin": 0.01}, {"part": "CO", "count": 1, "distances_Å": {"Fe–C": 1.818}, "Hirshfeld_charge_e": 0.03, "Hirshfeld_spin": 0.01}], "angles_degrees": {"C–Fe–C": [93, 95, 96, 101, 167], "C–Fe–Cl": [85, 107, 152]}, "zero_point_energy_eV": 0.945, "atoms_Å": "Fe 0.000 0.000 0.000; Cl -0.955 -1.424 1.448; C -1.744 0.372 -0.526; O -2.816 0.565 -0.818; C 0.453 -0.984 -1.548; O 0.710 -1.609 -2.455; C 1.568 -0.387 0.919; O 2.495 -0.656 1.503; C 0.582 1.658 -0.466; O 0.946 2.692 -0.760"}}, {"species": "FeCl(CO)4⁺", "spin": "singlet", "spins_relaxed": ["singlet", "triplet", "quintet"], "electronic_energies_of_other_low_spins_over_this_one_eV": {"quintet": {"ωB97M-V": 0.03, "PBE0-D3(BJ)": 0.18, "r²SCAN-D4": 1.06, "B2GP-PLYP-D3(BJ)": 0.27}, "triplet": {"ωB97M-V": 0.24, "PBE0-D3(BJ)": 0.26, "r²SCAN-D4": 0.7, "B2GP-PLYP-D3(BJ)": 0.48}}, "starts_relaxed": {"by the learned potential": 60, "by DFT": 7}, "in_ωB97X-D3(BJ)": {"parts": [{"part": "Fe", "count": 1, "Hirshfeld_charge_e": 0.18}, {"part": "Cl", "count": 1, "distances_Å": {"Fe–Cl": 2.144}, "Hirshfeld_charge_e": -0.08}, {"part": "CO", "count": 2, "distances_Å": {"Fe–C": 1.919}, "Hirshfeld_charge_e": 0.23}, {"part": "CO", "count": 1, "distances_Å": {"Fe–C": 1.837}, "Hirshfeld_charge_e": 0.22}, {"part": "CO", "count": 1, "distances_Å": {"Fe–C": 1.89}, "Hirshfeld_charge_e": 0.22}], "angles_degrees": {"C–Fe–C": [93, 94, 170], "C–Fe–Cl": [85, 106, 161]}, "zero_point_energy_eV": 0.97, "atoms_Å": "Fe 0.000 0.000 0.000; Cl -0.892 -1.453 1.300; C -1.790 0.312 -0.615; O -2.852 0.441 -0.938; C 0.454 -0.909 -1.531; O 0.707 -1.519 -2.435; C 1.644 -0.472 0.869; O 2.569 -0.797 1.404; C 0.657 1.650 -0.648; O 1.042 2.634 -1.015"}}, {"species": "FeCl(CO)4⁻", "spin": "singlet", "spins_relaxed": ["singlet", "triplet"], "starts_relaxed": {"by the learned potential": 22, "by DFT": 4}, "in_ωB97X-D3(BJ)": {"parts": [{"part": "Fe", "count": 1, "Hirshfeld_charge_e": -0.13}, {"part": "Cl", "count": 1, "distances_Å": {"Fe–Cl": 2.365}, "Hirshfeld_charge_e": -0.37}, {"part": "CO", "count": 3, "distances_Å": {"Fe–C": 1.797}, "Hirshfeld_charge_e": -0.13}, {"part": "CO", "count": 1, "distances_Å": {"Fe–C": 1.748}, "Hirshfeld_charge_e": -0.11}], "angles_degrees": {"C–Fe–C": [93, 120], "C–Fe–Cl": [87, 180]}, "zero_point_energy_eV": 0.953, "atoms_Å": "Fe 0.000 0.000 0.000; Cl -0.363 2.329 -0.193; C -0.677 -0.144 -1.658; O -1.113 -0.225 -2.718; C 1.740 0.390 0.222; O 2.849 0.651 0.364; C -1.106 0.041 1.415; O -1.815 0.080 2.318; C 0.268 -1.722 0.139; O 0.442 -2.857 0.229"}}], "notes_on_the_results": {"doubts": ["ωB97M-V lies 0.52 eV outside the other functionals' range for e⁻ + FeCl(CO)4 → FeCl(CO)3⁺ + CO + 2 e⁻ (and over 0.3 eV for the adiabatic ionisation energy), so the main value is unsure. In smaller compounds of transition metals where it did so, CCSD(T) usually lay towards the others.", "The double hybrid lies 1.02 eV outside the other functionals' range for the anion's vertical detachment energy (and over 0.6 eV for the vertical electron affinity, the adiabatic electron affinity and 2 thresholds). Either side may be wrong, as where one determinant describes a species badly.", "The quintet of FeCl(CO)4⁺ lies too close to its singlet to be sure of its spin.", "The methods disagree on the spin of Fe(CO)4: the singlet is lower in B2GP-PLYP-D3(BJ), by up to 1.11 eV. The relaxed Fe(CO)4 is taken as the triplet in every method.", "In the reference determinant of B2GP-PLYP-D3(BJ), Fe(CO)4 is a mixture of spins (⟨S²⟩ is 2.44, against 2.00 for a pure triplet), which makes B2GP-PLYP-D3(BJ) less sure.", "The methods disagree on the spin of Fe(CO)4⁺: the quartet is lower in ωB97M-V, by up to 0.05 eV. The relaxed Fe(CO)4⁺ is taken as the doublet in every method.", "In the reference determinant of B2GP-PLYP-D3(BJ), Fe(CO)4⁻ is a mixture of spins (⟨S²⟩ is 1.73, against 0.75 for a pure doublet), which makes B2GP-PLYP-D3(BJ) less sure.", "The methods disagree on the spin of FeCl(CO)3: the quartet is lower in ωB97M-V, by up to 0.09 eV. The relaxed FeCl(CO)3 is taken as the doublet in every method.", "In the reference determinant of B2GP-PLYP-D3(BJ), FeCl(CO)3⁻ is a mixture of spins (⟨S²⟩ is 3.06, against 2.00 for a pure triplet), which makes B2GP-PLYP-D3(BJ) less sure."]}, "run_times": ["search over shapes, conformers and spins, with the learned potential OrbMol-v2, 2 runs (8 to 10 atoms): 23 to 32 s each on 4 vCPUs (AMD EPYC).", "ωB97X-D3(BJ) relaxations of a neutral species, with its vibrations, and its single points in four functionals and with spin–orbit coupling, and its ions at that structure, its Hartree–Fock orbitals and its dipole in small fields, in PySCF, 3 runs (8 to 10 atoms): 2,067 to 3,546 s each on 8 vCPUs (AMD EPYC).", "search over the ions' shapes, conformers and spins, with the learned potential OrbMol-v2, 3 runs (8 to 10 atoms): 46 to 79 s each on 4 vCPUs (AMD EPYC).", "ωB97X-D3(BJ) relaxations of a cation, with its vibrations, and its single points in four functionals and with spin–orbit coupling, in PySCF, 3 runs (8 to 10 atoms): 1,771 to 2,756 s each on 8 vCPUs (AMD EPYC).", "ωB97X-D3(BJ) relaxations of an anion, with its vibrations, and its single points in four functionals and with spin–orbit coupling, in PySCF, 3 runs (8 to 10 atoms): 2,452 to 3,072 s each on 8 vCPUs (AMD EPYC).", "ωB97X-D3(BJ) relaxations of a neutral species, with its vibrations, and its single points in four functionals and with spin–orbit coupling, and its ions at that structure, its Hartree–Fock orbitals and its dipole in small fields, in PySCF, 2 runs (1 to 2 atoms): 20 to 21 s each on 4 vCPUs (AMD EPYC).", "ωB97X-D3(BJ) relaxations of a cation, with its vibrations, and its single points in four functionals and with spin–orbit coupling, in PySCF, 2 runs (1 to 2 atoms): 14 to 26 s each on 4 vCPUs (AMD EPYC).", "ωB97X-D3(BJ) relaxations of an anion, with its vibrations, and its single points in four functionals and with spin–orbit coupling, in PySCF (1 atoms): 13 s on 4 vCPUs (AMD EPYC).", "ωB97X-D3(BJ) relaxations of an anion, in PySCF (2 atoms): 14 s on 4 vCPUs (AMD EPYC)."]}